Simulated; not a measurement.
{"formula": "IrBe2", "space_group": "Cmcm", "property": "electric field gradients and quadrupole couplings", "method": {"name": "r²SCAN", "program": "dft", "known_error": "These runs use's own PAW data, which differ from the ground state's."}, "notes": ["The gradients are for atoms at rest. Vzz is the tensor's principal value of largest size. A coupling is the size of eQVzz/h, for the isotope's tabulated quadrupole moment Q (Stone, IAEA, INDC(NDS)-0833, 2021). A site's number counts its element's sites in the structure's order.", "Spin–orbit coupling is left out, which can move the gradients at and beside Ir. In our tests it moved some heavy elements' by next to nothing, and Bi's in Bi₂Se₃ by over half."], "caution": "Some of these results are doubtful; see the notes after them.", "structure": {"cell": {"a": 2.832, "b": 11.689, "c": 3.644}, "sites": [["Ir", "4c", 0, 0.102, 0.25], ["Be", "4c", 0, 0.435, 0.25], ["Be", "4c", 0, 0.7641, 0.25]], "relaxed_in": "r²SCAN", "starting_structure": "a calculated one from the Open Quantum Materials Database"}, "values": {"sites": {"Ir": {"Vzz_1e21_V_per_m2": 14.4, "asymmetry": 0.93, "Vzz_axis": "along c", "isotope": "191Ir", "quadrupole_coupling_size_MHz": 284, "highest_NQR_line_MHz": 161}, "Be1": {"Vzz_1e21_V_per_m2": 0.24, "asymmetry": 0.62, "isotope": "9Be", "quadrupole_coupling_size_MHz": 0.313, "highest_NQR_line_MHz": 0.166}, "Be2": {"Vzz_1e21_V_per_m2": 0.34, "asymmetry": 0.88, "isotope": "9Be", "quadrupole_coupling_size_MHz": 0.437, "highest_NQR_line_MHz": 0.245}}}, "ground_state": {"method": "r²SCAN", "program": "dft", "energy_above_hull_meV_per_atom": 0, "magnetic_order": "none"}, "notes_on_the_results": {"notes": ["By Löwdin's projections in the DFT code, Ir's d orbitals hold 7.96 electrons, and dxy + dx²−y² − (dxz + dyz)/2 − dz² is −0.06, with z along the axis of Vzz. These counts move charge from anions to cations, so they compare only between sites with like neighbours, and to about 0.03 electron. A positive imbalance makes Vzz more positive, but uneven p orbitals, which aren't counted, often outweigh it.", "The gradient at Ir is less sure than the known error says.", "At Be1 and Be2, a coarser mesh of k-points may change the gradient by up to a quarter, or by 0.04 × 10²¹ V/m² where it is small.", "Where the asymmetry is near 1, Vzz's sign and axis say little."]}, "run_times": {"this_property": ["r²SCAN single point with electric field gradients (6 atoms, 6,840 k-points): 19 s on 4 vCPUs (Intel Xeon).", "r²SCAN single point with electric field gradients on a coarser k-mesh as a check (6 atoms, 3,240 k-points): 33 s on 4 vCPUs (Intel Xeon).", "r²SCAN single point (6 atoms, 1,512 k-points): 19 s on 4 vCPUs (Intel Xeon).", "Together these used 4.7 vCPU-minutes."]}}